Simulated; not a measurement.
{"formula": "Nb5Mo4Ru", "space_group": "P4/mmm", "property": "Mössbauer parameters", "of": {"nucleus": "99Ru"}, "method": {"name": "r²SCAN", "program": "dft", "known_error": "In our tests its isomer shifts missed 11 measured ones by 0.06 mm/s on average, of a range of 1.9."}, "notes": ["The parameters are for atoms at rest. Velocities are for the γ ray of 89.4 keV. The coupling is eQVzz, for the excited level's tabulated quadrupole moment Q of +231 mb (Stone, IAEA, INDC(NDS)-0833, 2021).", "The isomer shift is against Ru metal, from the density at the nucleus by a straight line that is fitted to the measured shifts of 11 sites. Four of those are complex ions, which we calculated in salts of our own choice. We haven't compared this nucleus's calculated couplings with measured ones."], "structure": {"cell": {"a": 3.208, "c": 16.068}, "sites": [["Nb", "1a", 0, 0, 0], ["Nb", "2g", 0, 0, 0.2017], ["Nb", "2g", 0, 0, 0.4002], ["Mo", "2h", 0.5, 0.5, 0.1001], ["Mo", "2h", 0.5, 0.5, 0.3021], ["Ru", "1d", 0.5, 0.5, 0.5]], "relaxed_in": "r²SCAN", "starting_structure": "a calculated one from the Alexandria database"}, "values": {"sites": {"Ru": {"isomer_shift_mm_per_s": -0.02, "quadrupole_coupling_mm_per_s": -0.42, "Vzz_1e21_V_per_m2": -5.47, "asymmetry": 0, "Vzz_axis": "along c"}}}, "ground_state": {"method": "r²SCAN", "program": "dft", "energy_above_hull_meV_per_atom": 18, "magnetic_order": "none"}, "notes_on_the_results": {"notes": ["By Löwdin's projections, Ru's d orbitals hold 7.30 electrons, and dxy + dx²−y² − (dxz + dyz)/2 − dz² is +0.01, with z along the axis of Vzz. These counts move charge from anions to cations, so they compare only between sites with like neighbours, and to about 0.03 electron. A positive imbalance makes Vzz more positive, but uneven p orbitals, which aren't counted, often outweigh it."]}, "run_times": {"this_property": ["r²SCAN single point with electric field gradients, 2 runs (10 atoms): 11 s (1,176 k-points) and 21 s (2,400 k-points) on 16 vCPUs (AMD EPYC).", "r²SCAN single point (10 atoms, 512 k-points): 24 s on 4 vCPUs (AMD EPYC).", "Together these used 10 vCPU-minutes."]}}